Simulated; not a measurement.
{"formula": "HfVPd6", "space_group": "P4/mmm", "property": "magnetocrystalline anisotropy and orbital moments", "method": {"name": "r²SCAN with spin–orbit coupling, in the projected form, by second variation, summed by tetrahedra", "program": "dft", "known_error": "On 20 ferromagnetic metals in our tests, given their measured structures and orders, it had the measured easy direction for 16 and the anisotropy constant within a factor of two for 10, but another order can reverse its sign. r²SCAN has no unique form for spins that can tilt. On 60 random magnets with small cells, in the DFT code but with smearing, older PAW data and coarser k-meshes, the spin–orbit part in its multicollinear form, which we trust less, differed from the projected form's by a median of 21%, and had the other sign for 6. In the projected form, second variation came within 10% of self-consistent runs for 56 of the 58 of those that had both."}, "notes": ["The anisotropy is for 0 K, and includes the dipolar energy. We haven't tested the orbital moments against measurements.", "An element's sites are numbered as they come in the structure.", "The remaining notes are on the crystal's structure and ground state.", "r²SCAN can give a metal moments that are too large, or that the real one lacks, and can choose the wrong order."], "caution": "Some of these results are doubtful; see the notes after them.", "structure": {"cell": {"a": 3.94, "c": 7.851}, "sites": [["Hf", "1a", 0, 0, 0], ["V", "1b", 0, 0, 0.5], ["Pd", "1c", 0.5, 0.5, 0], ["Pd", "1d", 0.5, 0.5, 0.5], ["Pd", "4i", 0, 0.5, 0.2543]], "relaxed_in": "r²SCAN", "starting_structure": "a calculated one from the Alexandria database"}, "values": {"anisotropy_constant_MJ_per_m3": 0.0075, "anisotropy_energy_meV_per_magnetic_atom": 0.0057, "easy_axis": "c", "direction_is_clear_of_the_k_point_error": false, "spin_magnetisation_T": 0.16, "orbital_moments_μB": {"spins along c": {"Hf": -0.004, "V": 0.003, "Pd1": 0.001, "Pd2": 0.014, "Pd3": 0.005}, "spins along a": {"Hf": 0.001, "V": -0.017, "Pd1": 0.003, "Pd2": 0.009, "Pd3": 0.006}}}, "ground_state": {"method": "r²SCAN", "program": "dft", "energy_above_hull_meV_per_atom": 3, "magnetic_order": "ferromagnetic"}, "notes_on_the_results": {"notes": ["Spin–orbit coupling is added to the collinear state by second variation. In r²SCAN the spin moments within atomic spheres are V 1.80, Pd2 −0.04 μB.", "The easy axis comes out as c. Spins at right angles to it, along a, cost 0.0057 meV per magnetic atom more, so K = 0.0075 MJ/m³, to within about 0.0119 from the k-points and how they are summed. K is too near its error, so which direction is easier isn't settled.", "In meV per magnetic atom, the energy along a less that along c is made of +0.0355 from spin–orbit coupling in second variation with smearing, −0.0180 from removing the smearing and −0.0118 from the dipolar fields between the atoms (without a sample's shape). Half the change in each element's spin–orbit energy is Hf −0.0029, V −0.0688, Pd +0.0995. That splits what two elements cause together equally between them, and would add up to the first part if second order were exact. The shares leave out what removing the smearing adds, so they are at best a rough guide to which element causes the anisotropy.", "Orbital moments are means over a site's atoms, projected on orthogonalised (Löwdin) atomic orbitals, in second variation, and positive where parallel to the atom's spin.", "The anisotropy field 2|K|/M would be 0.116 T and the hardness 0.60, but no field, magnetic hardness or energy product is given as a value, since K's sign isn't settled.", "The elements' parts nearly cancel, so second variation may be far off a self-consistent result.", "The dipolar part is summed over the spin density of the run without spin–orbit coupling. It leaves out each atom's field on itself, taking an atom to be all the points that lie nearest to it.", "In its projected form, r²SCAN sees the spin density only along the direction that is being tested, so a tilt of the spins away from that direction has no exchange field.", "The finest k-mesh has 3,456 points. The directions' energies are summed on it by tetrahedra, which have no smearing but converge more slowly with the k-mesh. The density, the spin and orbital moments and the elements' shares have a Gaussian smearing of 0.1 eV. The PAW data and the cutoff, of 429 eV, are the defaults of the DFT code."]}, "run_times": {"this_property": ["r²SCAN single point (8 atoms, 432 k-points, spin-polarised): 17 s on 4 vCPUs (Intel Xeon).", "NumPy and SciPy, dipolar sum over the spin density: 2 s on 4 vCPUs (Intel Xeon).", "r²SCAN single point with force-theorem magnetic anisotropy, continued from the converged state (8 atoms, 432 k-points, 3,456-point k-mesh for the non-self-consistent bands, spin-polarised): 1.7 min on 4 vCPUs (Intel Xeon).", "Together these used 8.1 vCPU-minutes."]}}